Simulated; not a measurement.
{"material": "amorphous Si₆₅N₂₅H₁₀ at 2.243 g/cm³", "nominal_atomic_percent": {"H": 10.0, "N": 25.0, "Si": 65.0}, "how_its_cells_were_made": "Learned potentials (NEPs) cooled 6 melts of about 108 atoms (starting temperature 3100 to 3500 K) at 6.8 to 27 K/ps, at the stated density. Of several coolings of each, the amorphous one of lowest energy was annealed by the learned potential PET-MAD. The amorphous ones were 6 from NEP89. VASP, in r²SCAN+rVV10 without spin, then relaxed each glass's atoms at 0 K. Springs hindered gas molecules from forming while it was hot. The density is an input. So fast a quench leaves far more dangling bonds than a real film has, and the composition may really crystallise or unmix.", "cells": 6, "density": {"method": "It's an input.", "g_per_cm3": 2.24}, "pressure": {"method": "The static pressure at that density, in r²SCAN+rVV10 by our DFT code.", "known_error": "It was within 1.5 GPa of VASP's in 19 films. It depends on the quench, and isn't a prediction of a deposited film's stress.", "gpa": -3.1}, "thermal_conductivity": {"method": "Calculated by the harmonic theory of Allen and Feldman, in r²SCAN+rVV10 without spin, by our plane-wave PAW DFT code. That relaxed each cell's atoms again at its volume, to 0.003 eV/Å, and found its force constants by perturbation theory, at 500 eV and the k-point (¼, ¼, ¼). They were interpolated to 4×4×4 wavevectors, with the long-ranged forces of the Born charges. Those forces are left out in cells 1, 3, 4, 5 and 6, and the levels there are smeared by 0.05 eV. A mode's diffusivity sums its couplings to the others by the heat flux, and we gave that sum's delta function a Gaussian's standard deviation of 1.2 to 1.3 meV, which is four spacings of the lower half of the modes. The modes have Bose–Einstein statistics, and the structure is frozen at every temperature. Anharmonicity, the long free paths of sound waves, any electrons' heat and a film's interfaces are left out.", "known_error": "It failed its check, and can read far too low. For 17 films of silicon nitride, silicon and carbon at room temperature, it gave a median 0.7 of the measured value, and 0.4 to 1.0 for eight in ten. It told them apart no better than one constant does. Hydrogenated silicon came out at a third of the measured value, and a bulk diamond-like carbon at under a tenth. Three carbon films read 0.8 to 1.5 at room temperature, and 0.4 to 0.9 at 100 K.", "numerical_tests": "In tests on ten networks' cells, more k-points moved the value at 300 K by 1% or less, and the Born charges' forces by up to 3%. Twice the atoms raised silicon's by 11%. VASP's force constants, with our own sum, agreed within about 1% in one cell.", "cautions": ["Some of these results are doubtful; see the notes after them."], "at_300_k_w_per_m_k": 0.703, "its_standard_error_over_the_cells": 0.006, "by_cell_at_300_k_w_per_m_k": {"1": 0.701, "2": 0.68, "3": 0.69, "4": 0.711, "5": 0.722, "6": 0.713}, "thermal_diffusivity_at_300_k_mm2_per_s": 0.415, "by_temperature_w_per_m_k": {"100 K": 0.376, "150 K": 0.521, "200 K": 0.61, "250 K": 0.666, "300 K": 0.703, "400 K": 0.747, "500 K": 0.77, "600 K": 0.784}, "notes_on_the_results": {"cautions": ["In every cell, halving or doubling the Gaussian changes the value at 100 K by 11 to 15%.", "Cell 5: Its response to a field was very uneven, or off by over 10% by the program's estimate, so it was run again without the field."]}}, "minimum_thermal_conductivity": {"method": "Cahill and Pohl's formula, for comparison, with the speeds of sound from Voigt's averages of VASP's r²SCAN+rVV10 elastic constants. For those a learned potential proposed how the ions follow a strain.", "known_error": "For 17 films, the value at 300 K was a median 0.75 of the measured one, and 0.55 to 1.5 for eight in ten. It told them apart no better than one constant does.", "longitudinal_and_transverse_speeds_km_per_s": [7.71, 4.61], "at_300_k_w_per_m_k": 1.2, "at_high_temperature_w_per_m_k": 1.5}, "thermodynamics": {"method": "Our harmonic sums over the same r²SCAN+rVV10 modes of our DFT code, at constant volume.", "known_error": "They weren't checked against measurements. They leave out anharmonicity, expansion, the glass transition and the configurational entropy.", "heat_capacity_j_per_g_k": {"100 K": 0.257, "150 K": 0.427, "200 K": 0.565, "250 K": 0.673, "300 K": 0.756, "400 K": 0.87, "500 K": 0.94, "600 K": 0.987}, "vibrational_entropy_at_300_k_j_per_k_and_mole_of_atoms": 15.0, "zero_point_energy_mev_per_atom": 94.9}, "vibrations": {"method": "Our sums over the same harmonic r²SCAN+rVV10 modes and Allen–Feldman diffusivities of our DFT code, with the cells pooled. A participation ratio is 1 where all atoms share a mode's energy equally.", "known_error": "They weren't checked against measurements. In four cells of various glasses, VASP's wavenumbers agreed within about 5 cm⁻¹ (root mean square). So small a cell describes the lowest band poorly, and overstates a localised mode's participation ratio.", "columns": ["per cent of the modes", "their mean diffusivity in mm²/s", "per cent of the conductivity at 300 K", "their mean participation ratio at Γ", "per cent of the infrared intensity at Γ, by the Born charges of cell 2"], "by_wavenumber_per_cm": {"0 to 100": [2.8, 1.621, 16.5, 0.24, 0.2], "100 to 200": [15.8, 0.598, 32.9, 0.39, 1.0], "200 to 300": [14.0, 0.52, 23.6, 0.46, 1.1], "300 to 400": [15.9, 0.36, 16.6, 0.42, 2.5], "400 to 500": [15.5, 0.177, 7.0, 0.31, 5.1], "500 to 600": [7.9, 0.11, 1.8, 0.2, 4.9], "600 to 700": [4.6, 0.05, 0.4, 0.11, 6.0], "700 to 800": [6.0, 0.042, 0.3, 0.1, 17.6], "800 to 900": [7.5, 0.073, 0.6, 0.13, 35.3], "900 to 1000": [5.1, 0.06, 0.3, 0.1, 17.1], "1000 to 1100": [1.1, 0.035, 0.0, 0.05, 4.1], "1100 to 1200": [0.5, 0.0, 0.0, 0.02, 1.0], "1200 to 1300": [0.1, 0.0, 0.0, 0.02, 0.0], "1500 to 1600": [0.1, 0.0, 0.0, 0.01, 0.0], "2000 to 2100": [0.2, 0.001, 0.0, 0.01, 0.2], "2100 to 2200": [1.9, 0.001, 0.0, 0.01, 3.4], "2200 to 2300": [0.8, 0.0, 0.0, 0.01, 0.0], "3400 to 3500": [0.2, 0.0, 0.0, 0.01, 0.0], "3500 to 3600": [0.2, 0.0, 0.0, 0.01, 0.4]}}, "run_times": ["r²SCAN+rVV10 relaxation, perturbation theory and Allen–Feldman sums in our DFT code, 5 runs (108 to 109 atoms): 632 to 1,696 s each on 16 vCPUs (AMD EPYC).", "r²SCAN+rVV10 relaxation, perturbation theory with a field and Allen–Feldman sums in our DFT code, 2 runs (109 atoms): 861 to 1,960 s each on 16 vCPUs (AMD EPYC)."]}